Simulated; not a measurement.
{"formula": "Rb2Y2ZrS6", "space_group": "C2/m", "property": "band gap", "method": {"name": "HSE06, without phonons or spin–orbit coupling, but for the values that name the coupling", "program": "dft", "known_error": "In our tests on 150 semiconductors to which it gave 1 to 4 eV, HSE06 missed the measured gap by 0.3 eV on average, and was up to about 1 eV too narrow in ionic ones."}, "notes": ["Coordinates of k are in the reciprocal axes of the conventional cell."], "structure": {"cell": {"a": 6.792, "b": 11.694, "c": 8.086, "beta": 106.68}, "sites": [["Rb", "4g", 0, 0.1702, 0], ["Y", "4h", 0, 0.3335, 0.5], ["Zr", "2c", 0, 0, 0.5], ["S", "4i", 0.2519, 0, 0.3125], ["S", "8j", 0.2234, 0.1586, 0.6883]], "relaxed_in": "r²SCAN+rVV10", "starting_structure": "a calculated one from the Alexandria database"}, "values": {"band_gap_eV": 2.85, "gap_type": "indirect", "valence_top_at": "Γ", "conduction_bottom_at": "zone-boundary point k = (0, 1, 0)", "least_direct_gap_eV": 3.19, "least_direct_gap_at": "zone-boundary point k = (0, 1, 0)", "band_gap_with_spin_orbit_eV": 2.81}, "ground_state": {"method": "r²SCAN+rVV10", "program": "dft", "energy_above_hull_meV_per_atom": 0, "band_gap_eV": 2.26, "magnetic_order": "none"}, "notes_on_the_results": {"notes": ["The gap with spin–orbit coupling is HSE06's, less the 0.04 eV that the coupling takes from the gap in r²SCAN on this structure."]}, "run_times": {"this_property": ["HSE06 single point with band energies (11 atoms, 30 k-points, bands at 4 k-points): 11 s on 16 vCPUs (AMD EPYC).", "r²SCAN single point (11 atoms, 30 k-points): 5 s on 4 vCPUs (AMD EPYC).", "r²SCAN single point (11 atoms, 180 k-points): 7 s on 16 vCPUs (AMD EPYC).", "r²SCAN single point with band energies (11 atoms, 30 k-points, bands at 76 k-points): 7 s on 16 vCPUs (AMD EPYC).", "r²SCAN single point with band energies (11 atoms, 30 k-points, bands at 10 k-points): 6 s on 4 vCPUs (AMD EPYC).", "r²SCAN+SOC single point with band energies (11 atoms, 30 k-points, with a search for the band edges over many further k-points): 8 s on 16 vCPUs (AMD EPYC).", "Together these used 9.5 vCPU-minutes.", "Of these, the runs added for a study of the band edges with spin–orbit coupling (methods run: r²SCAN, r²SCAN+SOC) used 6.6 vCPU-minutes.", "A calculation may also rest on runs that weren't added for it."]}}